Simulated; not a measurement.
{"formula": "C12H20Cl8N2Ni3O2", "space_group": "P-1", "property": "orbital make-up of the electronic states", "method": {"name": "r²SCAN+rVV10, with Löwdin's projections of the states", "program": "our DFT code", "known_error": "In our tests on 61 crystals, our DFT code and VASP agreed within 0.05 eV on a centre and 1 point on a share nine times in ten, but another choice of orbitals often changes a share by 10 to 60% of itself, and typically moves a centre by 0.1 eV, or by 0.3 for an early metal's d and 0.7 for a metal's p."}, "notes": ["Our DFT code projects the states on free atoms' orbitals, made orthogonal by Löwdin's method, and our own script averages over energy, so counts and shares are approximate.", "A shell's centre is the mean energy of the middle 80% of its filled states, over all its element's atoms, and its marks are the means around their 10% and 90% points. Its count includes its share of the bonds, so a formally empty shell has one too.", "Energies are from the valence-band top, and states are counted down to −12 eV. A shell may have gaps between its marks, so its centre is a mean and needn't be a level. Weight in a distant band can pull a mark far out, and the centre too.", "The shares of the highest filled and the lowest empty state are means over any states that are degenerate with them. Those within 0.3 eV can differ, since a flatter band nearby can outweigh that state.", "The rest of the states lies in shells that aren't named, such as most elements' outer s, or in no orbital, as between the atoms. Most metals' empty p shells aren't projected on, so their neighbours' counts and shares take in part of that weight.", "The remaining notes are on the crystal's structure and ground state.", "Without a U, the gap in r²SCAN+rVV10 of a compound with moments on an open d shell can be several times too narrow.", "r²SCAN+rVV10 can choose the wrong magnetic order, or give one to a crystal that really has none."], "caution": "Some of these results are doubtful; see the notes after them.", "structure": {"cell": {"a": 7.533, "b": 8.318, "c": 9.391, "alpha": 85.69, "beta": 83.35, "gamma": 69.54}, "sites": [["N", "2i", 0.0603, 0.2892, 0.3056], ["H", "2i", 0.0513, 0.288, 0.1972], ["H", "2i", 0.0882, 0.2765, 0.7064], ["H", "2i", 0.2207, 0.6639, 0.3888], ["H", "2i", 0.2293, 0.6565, 0.6603], ["H", "2i", 0.2663, 0.3522, 0.9691], ["H", "2i", 0.3503, 0.2294, 0.2713], ["H", "2i", 0.353, 0.1543, 0.9559], ["H", "2i", 0.4635, 0.121, 0.6389], ["H", "2i", 0.4436, 0.3341, 0.5945], ["H", "2i", 0.4473, 0.8249, 0.5348], ["Ni", "1a", 0, 0, 0], ["Ni", "2i", 0.3804, 0.7162, 1.0028], ["C", "2i", 0.0819, 0.2805, 0.5913], ["C", "2i", 0.0929, 0.686, 0.4614], ["C", "2i", 0.1011, 0.6816, 0.6077], ["C", "2i", 0.2314, 0.2541, 0.3529], ["C", "2i", 0.2484, 0.2506, 0.4984], ["C", "2i", 0.438, 0.2176, 0.5511], ["O", "2i", 0.3611, 0.2499, 0.0057], ["Cl", "2i", 0.0712, 0.6878, 0.0058], ["Cl", "2i", 0.2263, 0.9282, 0.1737], ["Cl", "2i", 0.2743, 0.9505, 0.8292], ["Cl", "2i", 0.485, 0.4907, 0.1775]], "relaxed_in": "r²SCAN+rVV10", "starting_structure": "a measured one from the Crystallography Open Database"}, "values": {"filled_shells": {"N 2p": {"electrons_per_atom": 3.3, "centre_eV": -7.01, "lower_mark_eV": -11.0, "upper_mark_eV": -2.9}, "H 1s": {"electrons_per_atom": 0.6, "centre_eV": -6.18, "lower_mark_eV": -10.2, "upper_mark_eV": -3.5}, "Ni 3d": {"electrons_per_atom": 8.3, "centre_eV": -1.58, "lower_mark_eV": -3.9, "upper_mark_eV": -0.3}, "C 2p": {"electrons_per_atom": 2.9, "centre_eV": -5.19, "lower_mark_eV": -9.6, "upper_mark_eV": -1.9}, "O 2p": {"electrons_per_atom": 5.0, "centre_eV": -5.42, "lower_mark_eV": -8.5, "upper_mark_eV": -2.2}, "Cl 3p": {"electrons_per_atom": 5.6, "centre_eV": -2.12, "lower_mark_eV": -4.0, "upper_mark_eV": -0.5}}, "shares_within_0.3_eV_of_the_valence_band_top_percent": {"Cl 3p": 51, "Ni 3d": 46, "O 2p": 1, "C 2p": 1, "the rest": 1}, "shares_within_0.3_eV_of_the_conduction_band_bottom_percent": {"Ni 3d": 75, "Cl 3p": 18, "C 2p": 2, "N 2p": 1, "H 1s": 1, "the rest": 2}, "shares_of_the_highest_filled_state_percent": {"Cl 3p": 68, "Ni 3d": 29, "C 2p": 1, "the rest": 1}, "shares_of_the_lowest_empty_state_percent": {"Ni 3d": 79, "Cl 3p": 16, "H 1s": 1, "O 2p": 1, "C 2p": 1, "the rest": 3}}, "ground_state": {"method": "r²SCAN+rVV10", "program": "our DFT code", "energy_above_hull_meV_per_atom": 107, "magnetic_order": "antiferromagnetic"}, "notes_on_the_results": {"notes": ["What a shell has below the lowest energy that is counted, as in the 2s bands of N, O and F, is left out, so its count can be short. That limit may run through a band here, so the marks and centres of N 2p and H 1s may depend on it."]}, "run_times": {"this_property": ["Our DFT code, r²SCAN+rVV10 single point with density of states (94 atoms, 3×3×3 k-mesh, 180-point k-mesh for the density of states, spin-polarised): 12 min on 16 vCPUs (AMD EPYC)."]}}